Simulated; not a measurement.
{"formula": "MgPuBr6", "space_group": "P-31m", "property": "magnetic ground state among collinear orders", "method": {"name": "r²SCAN+rVV10", "program": "dft", "known_error": "On compounds of Ce, Yb and the actinides in our tests, it told rightly whether a magnet has a net moment or is an antiferromagnet in 29 of 41, and gave moments to 30 of 43 that have no magnetic order."}, "notes": ["The moments are spins alone, and a site's is that within a sphere whose radius is about 0.4 of its atom's shortest bond.", "The values with spin–orbit coupling rest on a further run, with no atom moved and the spins started along c. All the others leave it out. A small change in an actinide's spin doesn't show that the coupling matters little.", "A partly filled 5f shell has several states in r²SCAN, and a calculation can end in one that is up to 0.1 eV per atom above the lowest, with another gap and another ranking of the magnetic orders.", "The moments on plutonium are the spins alone, without the orbital moment, which opposes the spin and is usually as large or larger. The real moments on plutonium, and their order, may be quite different, or they may vanish.", "r²SCAN puts the filled 5f levels of plutonium too high and the empty ones too low, so the real gap may be much wider than r²SCAN's, as it was by 1.5 to 2 eV in our tests of three dioxides."], "caution": "Some of these results are doubtful; see the notes after them.", "values": {"magnetic_order": "antiferromagnetic", "kind_of_order_is_decided_in_this_method": false, "net_moment_μB_per_formula_unit": 0.0, "site_moments_μB": {"Pu": [4.0, -4.0], "Br": [0.03, -0.03]}, "with_spin_orbit": {"sizes_of_spin_moments_μB": {"Pu": 3.82}}, "without_it_on_the_same_k_points": {"sizes_of_spin_moments_μB": {"Pu": 4.0}}, "list_of_orders": [{"order": "the ground state's order (spins opposed in 2/3 of the Pu–Pu pairs at 6.61 Å and none at 6.91 Å)", "energy_meV_per_magnetic_atom": -131}, {"order": "spins opposed in none of the Pu–Pu pairs at 6.61 Å and all at 6.91 Å", "energy_meV_per_magnetic_atom": -131}, {"order": "spins opposed in 2/3 of the Pu–Pu pairs at 6.61 Å and all at 6.91 Å", "energy_meV_per_magnetic_atom": -130}, {"order": "parallel spins", "energy_meV_per_magnetic_atom": 0}]}, "structure": {"cell": {"a": 6.624, "c": 6.872}, "sites": [["Mg", "1a", 0, 0, 0], ["Pu", "1b", 0, 0, 0.5], ["Br", "6k", 0.3182, 0, 0.2397]], "relaxed_in": "r²SCAN+rVV10", "starting_structure": "a calculated one from the Alexandria database"}, "ground_state": {"method": "r²SCAN+rVV10", "program": "dft", "energy_above_hull_meV_per_atom": 48}, "notes_on_the_results": {"notes": ["By their coarse meshes of k-points, the list's energies can be several meV off.", "The crystal's relaxation began in space group C2/m with 8 atoms in the primitive cell, and ended within 0.03 Å of the higher symmetry of space group P-31m.", "The magnetic order is undecided, since the states that were compared may fill their orbitals differently. The values are for the one that ends lowest. Spins are opposed in 2/3 of the Pu–Pu pairs at 6.62 Å and in none at 6.87 Å. The spins form alternating (100) layers, 5.7 Å apart. With its spins parallel, the net moment is 4.00 μB per formula unit, which counts the spin outside the spheres too.", "This is the lowest state found from eight collinear starts. The list's distances and energies, per Pu, are from rougher runs with fewer k-points, on the structure relaxed from parallel spins. With the two compared states relaxed and with the full k-points, this state lies 134 meV per Pu below parallel spins.", "Started afresh as the opposed orders were, parallel spins lie at −131 meV per Pu too, with another filling of the orbitals. So the differences from parallel spins in the list aren't couplings of the spins, and the order is in doubt."]}}